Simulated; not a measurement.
{"formula": "Sc3PdPt2Ga3", "space_group": "P-62m", "property": "Bader charges", "method": {"name": "r²SCAN, with Bader's analysis of the density", "program": "our DFT code", "known_error": "In our tests on over 100 crystals, our DFT code's and VASP's mean charges of an element differed by 0.01 e in the median, and by about 0.3 e at most, in perchlorates, where our DFT code's match a calculation with all the electrons."}, "notes": ["A Bader charge is not an oxidation state: in a salt it's usually smaller, and in an alloy it also counts how the atoms share the space.", "Our own script averages the atoms' charges, and gives any maximum of the density on a bond between two like atoms of a non-metal or metalloid to those atoms.", "Electrons between the atoms, as in an electride, count as an atom's unless the density has a maximum there.", "The values leave out spin–orbit coupling."], "structure": {"cell": {"a": 7.275, "c": 3.37}, "sites": [["Sc", "3f", 0.3987, 0, 0], ["Pd", "1a", 0, 0, 0], ["Pt", "2d", "1/3", "2/3", 0.5], ["Ga", "3g", 0.7276, 0, 0.5]], "relaxed_in": "r²SCAN", "starting_structure": "a calculated one from the Open Quantum Materials Database"}, "values": {"mean_charges_e": {"Sc": 1.64, "Pd": -1.14, "Pt": -1.84, "Ga": -0.04}, "mean_basin_volumes_Å3": {"Sc": 10.6, "Pd": 20.8, "Pt": 25.6, "Ga": 16.9}}, "ground_state": {"method": "r²SCAN", "program": "our DFT code", "energy_above_hull_meV_per_atom": 0, "magnetic_order": "none"}, "run_times": {"this_property": ["Our DFT code, r²SCAN single point with Bader charges (9 atoms, 686 k-points): 42 s on 4 vCPUs (AMD EPYC)."]}}